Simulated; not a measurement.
{"formula": "Bi2Sn2Te5", "space_group": "P-3m1", "property": "relaxed structure and formation energy", "method": {"name": "r²SCAN+rVV10", "program": "dft", "known_error": "On layered crystals in our tests, it missed measured formation enthalpies by 0.08 eV per atom and volumes by 1.9% on average. Its competing phases and elements may have used any of our builds. Put on one zero, their energies agreed within 0.13 meV per atom in nine of ten, but about one magnetic run in fifty ended in another state."}, "notes": ["The hull is built from a list of measured and predicted phases of these elements, in the same method. Most of those were relaxed by a learned potential and then loosely by DFT, which in a few left the potential's cell as it was.", "Without spin–orbit coupling, which lowers free atoms of Tl, Pb, Bi and Po, the cohesive energy is too high.", "A label such as Te1 counts that element's sites, in the structure's order.", "The formation energy is relative to rhombohedral Bi, grey Sn and trigonal Te.", "Our list of phases has no other structure of this formula, so none was compared.", "Without spin–orbit coupling, the gap in r²SCAN+rVV10 of a compound of Pb, Bi or Po can be far wider than the real one, as it is in PbTe and Bi₂Te₃.", "With spin–orbit coupling a gap in r²SCAN+rVV10 is usually too narrow, so it needn't be nearer the real one than the gap without."], "caution": "Some of these results are doubtful; see the notes after them.", "values": {"formation_energy_eV_per_atom": -0.277, "energy_above_hull_meV_per_atom": 3, "cohesive_energy_eV_per_atom": 3.0, "band_gap_eV": 0.58, "gap_is_direct": true, "least_direct_gap_eV": 0.58, "density_g_per_cm3": 7.11, "volume_Å3_per_atom": 33.54, "magnetic_order": "none", "formation_energy_with_spin_orbit_eV_per_atom": -0.231, "band_gap_with_spin_orbit_eV": 0.0, "states_at_fermi_level_with_spin_orbit_per_eV_per_atom": null, "dimensions_of_bonding": 2, "is_polar": false, "nearest_neighbours_Å": {"Bi–Te": 3.06, "Sn–Te": 3.14}, "neighbours": {"Bi": "6 Te (3 at 3.06 and 3 at 3.28 Å) [BiTe₆ octahedron, angles 85 to 93°]", "Sn": "6 Te (3 at 3.14 and 3 at 3.16 Å) [SnTe₆ octahedron]", "Te1": "6 Sn at 3.16 Å", "Te2": "3 Bi at 3.06 Å", "Te3": "3 Sn at 3.14 Å and 3 Bi at 3.28 Å"}, "lowest_mixture_of_other_formulas": [{"formula": "Bi2SnTe4", "space_group": "R-3m", "share_of_atoms": 0.778, "formation_energy_eV_per_atom": -0.279, "structure_is_from": "the Materials Project"}, {"formula": "SnTe", "space_group": "Fm-3m", "share_of_atoms": 0.222, "formation_energy_eV_per_atom": -0.283, "structure_is_from": "the Materials Project"}], "energy_above_that_mixture_meV_per_atom": 3}, "structure": {"cell": {"a": 4.43, "c": 17.761}, "sites": [["Bi", "2c", 0, 0, 0.323], ["Sn", "2d", "1/3", "2/3", 0.1048], ["Te", "1a", 0, 0, 0], ["Te", "2d", "1/3", "2/3", 0.4179], ["Te", "2d", "1/3", "2/3", 0.7923]], "relaxed_in": "r²SCAN+rVV10", "before_relaxation": {"source": "a calculated one from the Open Quantum Materials Database", "space_group": "P-3m1", "cell": {"a": 4.467, "c": 17.661}, "sites": [["Bi", "2c", 0, 0, 0.3274], ["Sn", "2d", "1/3", "2/3", 0.1066], ["Te", "1a", 0, 0, 0], ["Te", "2d", "1/3", "2/3", 0.4235], ["Te", "2d", "1/3", "2/3", 0.7885]]}}, "notes_on_the_results": {"notes": ["DFT reaches this structure both by itself and after a learned potential has taken the relaxation's first steps. No distortion of lower symmetry was looked for, except any that an order of spins or orbitals brings, so the crystal may be unstable against one.", "The values with spin–orbit coupling rest on a further run, with no atom moved. All the others leave it out. In our tests on four compounds of Pb, formation energies lay 0.12 eV per atom below measured enthalpies on average without the coupling, and 0.03 below with it. Its states at the Fermi level have no value with spin–orbit coupling, since the mesh of k-points doesn't resolve so few.", "With a gap as narrow as this crystal's, r²SCAN+rVV10 can put the wrong valley lowest, as it does in Ge.", "Through its 6 Te, Bi shares edges with 6 Bi and 3 Sn, and corners with 3 Sn. Through its 6 Te, Sn shares edges with 3 Bi and 9 Sn, and corners with 3 Bi and 3 Sn (Sn–Te–Sn 180°).", "The strongest bonds, judged by their lengths, form layers, and the shortest contact between those is Te–Te at 3.88 Å.", "The relaxed crystal is itself among the listed phases, one from OQMD.", "No moments survive from a start with parallel spins.", "The band gap is direct, at Γ.", "With spin–orbit coupling it has no gap, as the valence and conduction bands touch."]}, "run_times": {"relaxation_and_ground_state": ["The learned potential PET-MAD, first guess at the structure, which DFT may not use (9 atoms): 17 s on 4 vCPUs (Intel Xeon).", "r²SCAN+rVV10 single point, 3 runs (9 atoms): from 6 s to 20 s (both of those: 36 k-points, spin-polarised) on 4 vCPUs, summing to 35 s.", "r²SCAN+rVV10 relaxation, 4 runs (9 atoms): from 11 s (36 k-points, 4 steps) to 33 s (225 k-points, 5 steps) on 4 vCPUs, summing to 98 s.", "r²SCAN+rVV10 single point with band energies, 2 runs (9 atoms, 98 k-points): 14 s (bands at 71 k-points) and 22 s (bands at 23 k-points) on 4 vCPUs.", "r²SCAN+rVV10+SOC single point with band energies (9 atoms, 72 k-points, bands at 8 k-points): 97 s on 4 vCPUs (AMD EPYC 7R43).", "r²SCAN+rVV10+SOC single point with density of states (9 atoms, 98 k-points, 784-point k-mesh for the density of states): 1.8 min on 16 vCPUs (AMD EPYC).", "Together these used 47 vCPU-minutes."]}}